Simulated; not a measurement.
{"formula": "RbAlBr4", "space_group": "Pnma", "property": "orbital make-up of the electronic states", "method": {"name": "r²SCAN+rVV10, with Löwdin's projections of the states", "program": "our DFT code", "known_error": "In our tests on 61 crystals, our DFT code and VASP agreed within 0.05 eV on a centre and 1 point on a share nine times in ten, but another choice of orbitals often changes a share by 10 to 60% of itself, and typically moves a centre by 0.1 eV, or by 0.3 for an early metal's d and 0.7 for a metal's p."}, "notes": ["Our DFT code projects the states on free atoms' orbitals, made orthogonal by Löwdin's method, and our own script averages over energy, so counts and shares are approximate.", "A shell's centre is the mean energy of the middle 80% of its filled states, over all its element's atoms, and its marks are the means around their 10% and 90% points. Its count includes its share of the bonds, so a formally empty shell has one too.", "Energies are from the valence-band top, and states are counted down to −17 eV. A shell may have gaps between its marks, so its centre is a mean and needn't be a level. Weight in a distant band can pull a mark far out, and the centre too.", "The shares of the highest filled and the lowest empty state are means over any states that are degenerate with them. Those within 0.3 eV can differ, since a flatter band nearby can outweigh that state.", "These states are calculated without spin–orbit coupling, which would split Br 4p and Rb 4p.", "The remaining notes are on the crystal's structure and ground state.", "The gap of a halide in r²SCAN+rVV10 is typically 25 to 35% too narrow, by our tests."], "caution": "Some of these results are doubtful; see the notes after them.", "structure": {"cell": {"a": 11.342, "b": 7.406, "c": 9.903}, "sites": [["Rb", "4c", 0.1892, 0.25, 0.1995], ["Al", "4c", 0.0672, 0.25, 0.6881], ["Br", "4c", 0.2381, 0.25, 0.5624], ["Br", "4c", 0.3999, 0.25, 0.943], ["Br", "8d", 0.0697, 0.0003, 0.8278]], "relaxed_in": "r²SCAN+rVV10", "starting_structure": "a calculated one from the Materials Project"}, "values": {"filled_shells": {"Rb 4p": {"electrons_per_atom": 6.0, "centre_eV": -9.13, "lower_mark_eV": -9.2, "upper_mark_eV": -9.1}, "Al 3p": {"electrons_per_atom": 1.6, "centre_eV": null, "lower_mark_eV": null, "upper_mark_eV": -1.8}, "Br 4p": {"electrons_per_atom": 5.5, "centre_eV": -1.23, "lower_mark_eV": -3.1, "upper_mark_eV": -0.2}}, "shares_within_0.3_eV_of_the_valence_band_top_percent": {"Br 4p": 99, "the rest": 1}, "shares_within_0.3_eV_of_the_conduction_band_bottom_percent": {"Br 4p": 13, "the rest": 87}, "shares_of_the_highest_filled_state_percent": {"Br 4p": 100}, "shares_of_the_lowest_empty_state_percent": {"Br 4p": 10, "the rest": 90}}, "ground_state": {"method": "r²SCAN+rVV10", "program": "our DFT code", "energy_above_hull_meV_per_atom": 0, "magnetic_order": "none"}, "notes_on_the_results": {"notes": ["Part of Al 3p lies far down, among the s bands, which pull its lower mark down to −13.6 eV, and can pull its centre too, which comes out at −6.21 eV, so neither is given as a value.", "The highest energy at which Rb 4p holds most of the states is −9.06 eV, and the next band begins 4.40 eV above that.", "The rest of the states lies in shells that aren't named, such as most elements' outer s, or in no orbital, as between the atoms. At the conduction-band bottom it is so large that the named shells are a poor description. Most metals' empty p shells aren't projected on, so their neighbours' counts and shares take in part of that weight.", "The remaining notes are on the crystal's structure and ground state.", "The crystal's relaxation moved far from the starting structure."]}, "run_times": {"this_property": ["Our DFT code, r²SCAN+rVV10 single point with density of states (24 atoms, 36 k-points, 240-point k-mesh for the density of states): 72 s on 16 vCPUs (Intel Xeon)."]}}